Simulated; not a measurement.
{"formula": "RbBe2ScCl8", "space_group": "R-3", "property": "orbital make-up of the electronic states", "method": {"name": "r²SCAN+rVV10, with Löwdin's projections of the states", "program": "our DFT code", "known_error": "In our tests on 61 crystals, our DFT code and VASP agreed within 0.05 eV on a centre and 1 point on a share nine times in ten, but another choice of orbitals often changes a share by 10 to 60% of itself, and typically moves a centre by 0.1 eV, or by 0.3 for an early metal's d and 0.7 for a metal's p."}, "notes": ["Our DFT code projects the states on free atoms' orbitals, made orthogonal by Löwdin's method, and our own script averages over energy, so counts and shares are approximate.", "A shell's centre is the mean energy of the middle 80% of its filled states, over all its element's atoms, and its marks are the means around their 10% and 90% points. Its count includes its share of the bonds, so a formally empty shell has one too.", "Energies are from the valence-band top, and states are counted down to −17 eV. A shell may have gaps between its marks, so its centre is a mean and needn't be a level. Weight in a distant band can pull a mark far out, and the centre too.", "The shares of the highest filled and the lowest empty state are means over any states that are degenerate with them. Those within 0.3 eV can differ, since a flatter band nearby can outweigh that state.", "The rest of the states lies in shells that aren't named, such as most elements' outer s, or in no orbital, as between the atoms. Most metals' empty p shells aren't projected on, so their neighbours' counts and shares take in part of that weight.", "The d shell of Sc is wide enough to take in part of the neighbours' states, so its weight in the filled states can be too high.", "These states are calculated without spin–orbit coupling, which would split Rb 4p.", "The remaining notes are on the crystal's structure and ground state.", "The gap of a halide in r²SCAN+rVV10 is typically 25 to 35% too narrow, by our tests."], "values": {"filled_shells": {"Rb 4p": {"electrons_per_atom": 6.0, "centre_eV": -8.58, "lower_mark_eV": -8.7, "upper_mark_eV": -8.5}, "Sc 3d": {"electrons_per_atom": 1.4, "centre_eV": null, "lower_mark_eV": null, "upper_mark_eV": -1.4}, "Cl 3p": {"electrons_per_atom": 5.4, "centre_eV": -2.02, "lower_mark_eV": -4.0, "upper_mark_eV": -0.5}}, "shares_within_0.3_eV_of_the_valence_band_top_percent": {"Cl 3p": 97, "the rest": 2}, "shares_within_0.3_eV_of_the_conduction_band_bottom_percent": {"Sc 3d": 88, "Cl 3p": 8, "the rest": 5}, "shares_of_the_highest_filled_state_percent": {"Cl 3p": 98, "Sc 3d": 1, "the rest": 2}, "shares_of_the_lowest_empty_state_percent": {"Sc 3d": 88, "Cl 3p": 5, "the rest": 6}}, "structure": {"cell": {"a": 6.022, "c": 26.455}, "sites": [["Rb", "3a", 0, 0, 0], ["Be", "6c", 0, 0, 0.2487], ["Sc", "3b", 0, 0, 0.5], ["Cl", "6c", 0, 0, 0.3216], ["Cl", "18f", 0.009, 0.3461, 0.8884]], "relaxed_in": "r²SCAN+rVV10", "starting_structure": "a calculated one from the Alexandria database"}, "ground_state": {"method": "r²SCAN+rVV10", "program": "our DFT code", "energy_above_hull_meV_per_atom": 31, "magnetic_order": "none"}, "notes_on_the_results": {"notes": ["Part of Sc 3d lies far down, among the s bands, which pull its lower mark down to −11.1 eV, and can pull its centre too, which comes out at −3.30 eV, so neither is given as a value.", "The highest energy at which Rb 4p holds most of the states is −8.48 eV, and the next band begins 3.70 eV above that."]}, "run_times": {"this_property": ["Our DFT code, r²SCAN+rVV10 single point with density of states (12 atoms, 5×5×5 k-mesh, 11×11×11 k-mesh for the density of states): 27 s on 16 vCPUs (Intel Xeon)."]}}